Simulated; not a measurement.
{"formula": "Cs2BrClF8", "space_group": "Immm", "property": "effective masses", "method": {"name": "r²SCAN without spin–orbit coupling or phonons, as the bare bands' conductivity masses, averaged over each edge's carriers at 300 K", "program": "The DFT code and BoltzTraP2 26.3.1"}, "notes": ["A carrier's mass is the harmonic mean over directions.", "The distance to the next band is the least at one k-point, among the states within 0.1 eV of the edge.", "A density-of-states mass gives the effective density of states at 300 K, and can lie under the conductivity mass where a band isn't parabolic.", "Coordinates of k are in the reciprocal axes of the conventional cell.", "The remaining notes are on the crystal's structure and ground state.", "The gap of a halide in r²SCAN is typically 25 to 35% too narrow, by our tests."], "caution": "Some of these results are doubtful; see the notes after them.", "structure": {"cell": {"a": 5.525, "b": 6.833, "c": 12.156}, "sites": [["Cs", "4i", 0, 0, 0.2839], ["Br", "2b", 0, 0.5, 0.5], ["Cl", "2d", 0.5, 0, 0.5], ["F", "4h", 0, 0.2215, 0.5], ["F", "4j", 0.5, 0, 0.1584], ["F", "8l", 0, 0.3138, 0.1069]], "relaxed_in": "r²SCAN", "starting_structure": "a calculated one, made by putting other elements into a structure from the Materials Project or the Crystallography Open Database and relaxing it with the learned potential PET-OMat"}, "values": {"electron_mass_mₑ": 16, "electron_masses_by_direction_mₑ": {"along c": 9.5, "along b": 23, "along a": 29}, "electron_density_of_states_mass_mₑ": 12, "effective_density_of_conduction_states_at_300_K_per_cm3": 1.1e+21, "conduction_bottom_at": "Γ", "distance_to_the_next_conduction_band_eV": 0.0, "hole_mass_mₑ": 9.8, "hole_masses_by_direction_mₑ": {"along a": 5.3, "along b": 10, "along c": 50}, "hole_density_of_states_mass_mₑ": 7.6, "effective_density_of_valence_states_at_300_K_per_cm3": 5.3e+20, "valence_top_at": "zone-boundary point k = (0, 0, 1)", "distance_to_the_next_valence_band_eV": 0.41}, "ground_state": {"method": "r²SCAN", "program": "dft", "energy_above_hull_meV_per_atom": 23, "magnetic_order": "none"}, "notes_on_the_results": {"notes": ["HSE06 puts the conduction bottom at zone-boundary point k = (0, 0, 1), so the electrons' masses may differ from these."], "on_the_method": {"known_error": "We have no test on bands as narrow as its electrons' and holes', whose masses depend strongly on the functional, and whose real carriers often hop as small polarons."}}, "run_times": {"this_property": ["r²SCAN single point with band energies, 2 runs (12 atoms, 48 k-points): 11 s (bands at 27 k-points) and 17 s (bands at 48 k-points) on 4 vCPUs (Intel Xeon).", "r²SCAN single point with band energies, 3 runs (12 atoms, 48 k-points): from 9 s (bands at 178 k-points) to 19 s (bands at 320 k-points) on 16 vCPUs (Intel Xeon), summing to 39 s.", "BoltzTraP2, band interpolation and Boltzmann transport (12 atoms, 6 bands, 221 irreducible k-points): 8 s on 4 vCPUs (AMD EPYC).", "Together these used 13 vCPU-minutes."]}}